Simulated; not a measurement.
{"formula": "C3HF6KO4S2", "space_group": "C2/c", "property": "effective masses", "method": {"name": "r²SCAN+rVV10 without spin–orbit coupling or phonons, as the bare bands' conductivity masses, averaged over each edge's carriers at 300 K", "program": "The DFT code and BoltzTraP2 26.3.1", "known_error": "We have no test on bands as narrow as its holes', whose masses depend strongly on the functional, and whose real carriers often hop as small polarons, while in our tests the electrons' masses of 12 semiconductors were 8% off HSE06's."}, "notes": ["The layers lie in the bc plane.", "A carrier's mass is the harmonic mean over directions.", "The distance to the next band is the least at one k-point, among the states within 0.1 eV of the edge.", "A density-of-states mass gives the effective density of states at 300 K, and can lie under the conductivity mass where a band isn't parabolic.", "Values are capped at 50 mₑ. A heavier mass is only rough, and the interpolation's noise can make it far too light.", "Coordinates of k are in the reciprocal axes of the conventional cell.", "The remaining notes are on the crystal's structure and ground state.", "The gap in r²SCAN+rVV10 is typically 20 to 30% too narrow, by our tests."], "caution": "The crystal's structure or ground state is in some doubt; see the notes after the results.", "structure": {"cell": {"a": 24.645, "b": 5.104, "c": 15.956, "beta": 118.09}, "sites": [["K", "8f", 0.0309, 0.0026, 0.3934], ["H", "8f", 0.1108, 0.2015, 0.705], ["C", "8f", 0.097, 0.405, 0.694], ["C", "8f", 0.1664, 0.2811, 0.1233], ["C", "8f", 0.1778, 0.4252, 0.3811], ["O", "8f", 0.0502, 0.2375, 0.0622], ["O", "8f", 0.0769, 0.1708, 0.2649], ["O", "8f", 0.0685, 0.3991, 0.8301], ["O", "8f", 0.0906, 0.3432, 0.5328], ["S", "8f", 0.0935, 0.4533, 0.0974], ["S", "8f", 0.0963, 0.4422, 0.2857], ["F", "8f", 0.1618, 0.1945, 0.0409], ["F", "8f", 0.1804, 0.3036, 0.4568], ["F", "8f", 0.1754, 0.0751, 0.1797], ["F", "8f", 0.2123, 0.2954, 0.3515], ["F", "8f", 0.1998, 0.3323, 0.9051], ["F", "8f", 0.2143, 0.4408, 0.1639]], "relaxed_in": "r²SCAN+rVV10", "starting_structure": "a measured one from the Crystallography Open Database"}, "values": {"electron_mass_mₑ": 2.6, "electron_masses_by_direction_mₑ": {"at 12° from c": 1.7, "along b": 2.2, "at 12° from the normal to the bc plane": 11}, "electron_mass_within_layers_mₑ": 1.9, "electron_density_of_states_mass_mₑ": 3.0, "effective_density_of_conduction_states_at_300_K_per_cm3": 1.3e+20, "conduction_bottom_at": "zone-boundary point k = (1, 0, 0)", "distance_to_the_next_conduction_band_eV": 0.0, "hole_mass_mₑ": "over 50", "hole_masses_by_direction_mₑ": {"along b": 22, "at 7° from a": "over 50", "at 7° from the normal to the ab plane": "over 50"}, "hole_mass_within_layers_mₑ": 41, "hole_density_of_states_mass_mₑ": 20, "effective_density_of_valence_states_at_300_K_per_cm3": 2.2e+21, "valence_top_at": "zone-boundary point k = (0.5, 0.5, −0.5)", "distance_to_the_next_valence_band_eV": 0.0}, "ground_state": {"method": "r²SCAN+rVV10", "program": "dft", "energy_above_hull_meV_per_atom": 313, "magnetic_order": "none"}, "notes_on_the_results": {"notes": ["Holes, whose edge lies at the zone-boundary point k = (0.5, 0.5, −0.5): 21.7 mₑ along b, 260 at 7° from a and 490 at 7° from the normal to the ab plane, with a harmonic mean of 58. Within the layers the mass runs from 21.7 mₑ along b to 440 along c, with a harmonic mean of 41.4, or 30.3 with the heavier counted as 50. Their density-of-states mass, with all bands and valleys, is 19.6 mₑ. At the edge's own wavevector, the next band lies 0.01 eV lower. Among the states within 0.1 eV of the edge, that vertical distance falls to zero.", "The remaining notes are on the crystal's structure and ground state.", "The crystal's relaxation moved far from the starting structure.", "Its volume ends 7% smaller than in the measured structure from which it began. The calculation leaves out thermal and zero-point expansion."]}, "run_times": {"this_property": ["r²SCAN+rVV10 single point with band energies, 7 runs (68 atoms, 12 k-points): from 11 s (bands at 1 k-point) to 4.0 min (bands at 320 k-points) on 16 vCPUs (AMD EPYC), summing to 11 min.", "BoltzTraP2, band interpolation and Boltzmann transport (68 atoms, 8 bands, 317 irreducible k-points): 9 s on 4 vCPUs (Intel Xeon).", "Together these used 2.9 vCPU-hours."]}}